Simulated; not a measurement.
{"formula": "MgS", "space_group": "Fm-3m", "property": "the elastic constants, and the bulk, shear and Young's moduli", "method": {"name": "small strains, starting from the crystal as relaxed in rVV10", "program": "VASP 6.6.1", "run_in": "rVV10", "as_run": ["VASP strained the relaxed crystal, in rVV10."], "in_general": "The cell is strained slightly along each independent direction, its atoms are relaxed, and the elastic constants are read from the stresses, in the ground state's own method and magnetic order. The moduli are Hill's means for a dense polycrystal at 0 K. They say how a perfect crystal gives at first, and nothing of when it yields or breaks. Our DFT code, VASP or ABINIT gives the forces and stresses, and our own scripts fit the constants to them. Outside our DFT code they also relax the atoms, and they correct VASP's stress for its cutoff."}, "notes": ["VASP strained the relaxed crystal, in rVV10."], "structure": {"cell": {"a": 5.241}, "sites": [["Mg", "4a", 0, 0, 0], ["S", "4b", 0.5, 0.5, 0.5]], "relaxed_in": "rVV10", "starting_structure": "a measured one from the Crystallography Open Database"}, "values": {"bulk_modulus_in_GPa": 75, "shear_modulus_in_GPa": 52, "Young's_modulus_in_GPa": 126}, "notes_on_the_results": {"notes": ["Elastic constants in GPa (atoms relaxed under strains of about 1%): C₁₁ = 137, C₁₂ = 43.2, C₄₄ = 55.3.", "A polycrystal, by Hill's mean: bulk modulus 74.5 GPa, shear modulus 51.8 GPa, Young's modulus 126 GPa, Poisson's ratio 0.22."]}, "run_times": {"this_calculation": ["The learned potential PET-OMat, finite-difference Hessian to precondition DFT's relaxation, 2 runs (2 atoms): 2 s each on 4 vCPUs (AMD EPYC).", "VASP, rVV10 relaxation in a fixed cell for the elastic constants, 2 runs (2 atoms, 8×8×8 k-mesh, 1 step): 11 to 15 s each on 16 vCPUs (AMD EPYC).", "Together these used 7.2 vCPU-minutes."]}}